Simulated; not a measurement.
{"formula": "Bi3WO7", "space_group": "C2", "property": "altermagnetism and spin splitting", "method": {"name": "r²SCAN+U (U = 3 eV on W)", "program": "dft", "known_error": "Its classing of a given order agreed with a second analysis for all 137 antiferromagnets in our tests, so it is as sure as the calculated order and structure."}, "notes": ["In the calculated order, spins are opposed in half of the W–W pairs at 3.81 Å. The real crystal's pattern can be another.", "The values leave out spin–orbit coupling.", "The remaining notes are on the crystal's structure and ground state.", "The gap in r²SCAN+U may be too narrow, but a U on Mo or W can also open a gap in a crystal that is really a metal.", "The magnetic orders were compared without spin–orbit coupling, which is strong on W, and can change which is lowest.", "r²SCAN+U can choose the wrong magnetic order, or give one to a crystal that really has none.", "A U can give moments to a compound with one d electron that really has none, as it does the metal SrVO₃, and VO₂, whose ions really pair.", "With a U, an order of the d orbitals can distort a crystal far more than it really does."], "caution": "The crystal's structure or ground state is in some doubt; see the notes after the results.", "structure": {"cell": {"a": 7.762, "b": 11.046, "c": 7.621, "beta": 91.01}, "sites": [["Bi", "4c", 0.0474, 0, 0.2488], ["Bi", "4c", 0.2338, 0.26, 0.0205], ["Bi", "4c", 0.2386, 0.7418, 0.4927], ["W", "4c", 0.0055, 0.4909, 0.2504], ["O", "2a", 0, 0.1515, 0], ["O", "2a", 0, 0.4211, 0], ["O", "2a", 0, 0.891, 0], ["O", "2b", 0, 0.1589, 0.5], ["O", "2b", 0, 0.5284, 0.5], ["O", "2b", 0, 0.8774, 0.5], ["O", "4c", 0.1587, 0.6077, 0.1958], ["O", "4c", 0.1646, 0.3529, 0.2881], ["O", "4c", 0.202, 0.61, 0.7779], ["O", "4c", 0.2058, 0.3786, 0.7202]], "relaxed_in": "r²SCAN+U (U = 3 eV on W)", "starting_structure": "a calculated one from the Alexandria database"}, "values": {"is_altermagnet": false, "largest_spin_moment_within_a_sphere_μB": 0.38, "best_other_order_less_best_altermagnet_meV_per_magnetic_atom": -20}, "ground_state": {"method": "r²SCAN+U", "program": "dft", "energy_above_hull_meV_per_atom": 80, "magnetic_order": "antiferromagnetic"}, "notes_on_the_results": {"notes": ["It isn't an altermagnet, since a translation takes one spin's atoms to the other's, which makes the two spins' bands the same at every k-point. Of the orders that were searched, the best altermagnet lies 20 meV per W higher. That compares the best order of each sort on the structure and k-points of the search's rougher runs, and so leaves out what each gains by relaxing.", "The remaining notes are on the crystal's structure and ground state.", "The crystal's relaxation began in space group C222_1 with 22 atoms in the primitive cell, and didn't keep that symmetry.", "The ground state's band edges weren't searched for again with spin–orbit coupling, so its gap with that may be too wide."]}}